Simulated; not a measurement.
{"property": "hyperfine couplings of a paramagnetic defect, as ESR and ENDOR would see them", "host": "SiGe, ordered as zinc blende (the real alloy is random)", "formula": "SiGe", "defect": "a vacancy of Ge next to a vacancy of Si", "symbol": "v_Ge–v_Si", "charge": 1, "spin_S": "1/2", "method": "Every coupling is calculated by DFT, and not measured, in the plane-wave PAW program VASP 6.6.1 (a patched build), with the tensors as in Szász, Hornos, Marsman and Gali (Phys. Rev. B 88, 075202). Each is under its method's name: the screened hybrid HSE06; DD-PBE0, an unscreened hybrid with a share of 1/ε∞ = 0.081 of exact exchange (with ε∞ from HSE06 in our DFT code); the meta-GGA r²SCAN; or the GGA PBEsol. With less exact exchange a trapped carrier tends to spread further. The cell has 216 sites, on r²SCAN's lattice from our DFT code, with the Γ point alone, a cutoff of 280 eV and the PAW files Ge_GW and Si_GW. The starting structure and the spin came from an earlier search over sites, shapes and spins, in r²SCAN and HSE06 in our DFT code. HSE06 relaxed it at that spin, aiming at forces under 0.05 eV/Å. Each method was then made self-consistent at that one structure and spin, from HSE06's orbitals. To show the one k-point's error, which is probably smaller in the hybrids, PBEsol was also run on a 2×2×2 Monkhorst–Pack mesh. It leaves out the frozen core's polarisation at Ge and Si. No quadrupole coupling is given for Ge, as the field gradient there depends too much on the PAW file or on spin–orbit coupling. The calculation is scalar-relativistic, with no spin–orbit coupling, and so has no g shift and no orbital term. It has no vibrations either. Nuclear spins, moments and abundances are from EasySpin's table, after Stone (IAEA INDC(NDS)-0658 and 0650).", "lab_check": "For nuclei other than transition-metal guests' own, the method passed its check against 73 measured couplings of 45 centres: HSE06's median error in a coupling's size was 7%, with 65 within 30%. DD-PBE0's was 7%, r²SCAN's 10% and PBEsol's 19%. HSE06's median error in 16 measured quadrupole couplings' sizes was 8%, and 58 of 71 centres had the point group of their source's model. Signs weren't checked, and many of the measured values were read from abstracts or from others' tables. Another 8 measured centres have no finished calculation.", "known_error": "In tests in HSE06 on a few centres, the largest coupling of the atom with the most spin changed by up to 7% in a cell twice as large (5 centres, in SiC, AlN, Si₃N₄ and HfO₂), by up to 3% with a higher cutoff and finer grids (9 centres), and by under 1% when relaxed further (10). In the first two of those tests, weaker couplings changed by up to 11% and 6%. All of those were at the Γ point. For five more centres in smaller cells of InGaZnO₄, In₂O₃ and ZnO, three of them at a mean-value point, the higher cutoff and finer grids changed none by over 4%. In narrower gaps the spin reaches further, and the errors are larger: for Se⁺ in Si, in PBEsol, 512 sites on a mesh changed the nearest Si's coupling by about 20%, and a weaker one by over a factor of two. Each PAW file was tested on a few small radicals or free ions, against all-electron X2C in PySCF in the same functional, with the coupling's operator by our own code. Each isotope below has VASP's error in a for the worst test with s-like spin, and for the worst with pure p or d spin, whose a comes from polarisation alone, where there was such a test. Those errors are percentages of the all-electron HSE06 value, and a positive one lies on the side away from zero. With p or d spin, much of r²SCAN's and PBEsol's difference from HSE06 in a is this error in the core's treatment, so b and the atoms' spins compare the functionals more fairly. The field gradients weren't tested in that way. Quadrupole couplings of B, Zn, Ga, Ge and In may be somewhat off. Searching 61 defects again, with three times the random moves, found a lower state at 7 of their 183 stable charges (4%).", "definitions": "Couplings are for H = S·A·I, with the state's whole spin S, and include the sign of the isotope's magnetic moment. The isotropic part a is the contact term. The axial part b is half of the dipolar principal value of largest size, so an axial tensor has a + 2b along its axis and a − b across it. At g = 2, 28.0 MHz splits a line by 1 mT. Vzz is the electric field gradient's principal value of largest size, and η is |Vxx − Vyy|/|Vzz|. In the methods other than HSE06, b and Vzz are from the principal values whose axes lie nearest to HSE06's. An atom's spin is the net spin, in electrons, of all the space that is nearer to it than to any other atom, so a vacancy's is shared among its neighbours. The parts by angular momentum are those within its PAW sphere, which misses much of a diffuse orbital and can take in some of a neighbour's. Places are in Å from the defect's middle. They and the axes are in the Cartesian frame of the primitive cell below. A small v is a vacancy.", "notes": ["In PBEsol on the mesh a level is partly filled, or a filled one lies above an empty one, so there the state isn't a gapped ground state at this spin."], "structure_in_HSE06": {"in_words": "A 4-fold site of Ge is empty. A 4-fold site of Si is empty. The two empty sites are 2.40 Å apart.", "atoms_as_element_x_y_z_spin": ["Si 1.75 -2.07 -0.31 0.02", "Si -0.31 -2.07 1.75 0.02", "Ge -1.92 2.07 0.46 0.00", "Ge 0.46 2.07 -1.92 0.00", "Si 2.09 0.66 2.09 0.46", "Ge -2.12 -0.67 -2.13 0.21"]}, "spin_on_all_atoms_by_element": {"HSE06": {"Ge": 0.35, "Si": 0.65}, "DD-PBE0": {"Ge": 0.39, "Si": 0.61}, "r²SCAN": {"Ge": 0.39, "Si": 0.61}, "PBEsol": {"Ge": 0.44, "Si": 0.56}, "PBEsol on the mesh": {"Ge": 0.4, "Si": 0.6}}, "isotopes": {"²⁹Si": {"I": "1/2", "γ/2π_MHz/T": -8.465, "natural_abundance_percent": 4.6832, "tests_on_radicals": {"with s-like spin": {"all_electron_a_in_HSE06_MHz": -416, "VASP's_error_percent": {"HSE06": 1, "r²SCAN": -5, "PBEsol": 2}}, "with pure p spin": {"all_electron_a_in_HSE06_MHz": -145, "VASP's_error_percent": {"HSE06": 3, "r²SCAN": -15, "PBEsol": 8}}, "VASP's_error_in_b_in_HSE06_percent": -1}}, "⁷³Ge": {"I": "9/2", "γ/2π_MHz/T": -1.49, "Q_barn": -0.19, "natural_abundance_percent": 7.73, "tests_on_radicals": {"with s-like spin": {"all_electron_a_in_HSE06_MHz": -209, "VASP's_error_percent": {"HSE06": 1, "r²SCAN": -2, "PBEsol": 1}}, "with pure p spin": {"all_electron_a_in_HSE06_MHz": -60.2, "VASP's_error_percent": {"HSE06": -3, "r²SCAN": -14, "PBEsol": 0}}, "VASP's_error_in_b_in_HSE06_percent": 1}}}, "about_the_shells": "No symmetry was imposed on the runs. The approximate point group has those of the crystal's operations that keep the nearby atoms within 0.07 Å (0.2 Å in a flexible network, if its bonds match), and the main spins and their couplings within 15%, in HSE06 or on a mesh if one was run. Spins and tensors are averaged over it, since the supercell and its k-point often have less symmetry than the defect. Where they split like nuclei by more than that, the group found is too low. A shell is the nuclei of one element that lie about as far from the defect's middle and whose principal values match within about 5% of the largest, by symmetry or by chance. Its values are their mean, and its place, neighbours and axis are those of one of them. Only the defect's own atoms, those with the most spin and the most strongly coupled are given, and none that lies nearly as close to the defect's image in the next cell. The values are for one frozen structure, whose spin can be gathered on fewer atoms than ESR finds. A real centre that hops or tunnels between like distortions shows their average, and one on another of the host's sites may differ.", "approximate_point_group": "Cs", "shells": [{"nucleus": "²⁹Si", "count": 1, "role": "the one with the most spin in HSE06", "place_Å": "2.09 0.66 2.09", "neighbours": "3 Ge at 2.39 to 2.40 Å", "spin_on_each_atom": {"HSE06": 0.459, "DD-PBE0": 0.378, "r²SCAN": 0.424, "PBEsol": 0.277, "PBEsol on the mesh": 0.306}, "spin_in_its_sphere_in_HSE06": {"s": 0.033, "p": 0.147, "d": -0.001}, "isotropic_a_MHz": {"HSE06": -277, "DD-PBE0": -224, "r²SCAN": -290, "PBEsol": -181, "PBEsol on the mesh": -181}, "axial_b_MHz": {"HSE06": -46.8, "DD-PBE0": -38.9, "r²SCAN": -43.8, "PBEsol": -28.1, "PBEsol on the mesh": -31.2}, "principal_values_in_HSE06_MHz": [-371, -231, -230], "axis_of_b_in_HSE06": "0.57 0.59 0.57"}, {"nucleus": "⁷³Ge", "count": 1, "place_Å": "-2.13 -0.67 -2.13", "from_the_nearest_atom_with_the_most_spin_Å": 6.11, "neighbours": "3 Si at 2.38 to 2.40 Å", "spin_on_each_atom": {"HSE06": 0.206, "DD-PBE0": 0.202, "r²SCAN": 0.266, "PBEsol": 0.196, "PBEsol on the mesh": 0.152}, "spin_in_its_sphere_in_HSE06": {"s": 0.016, "p": 0.091, "d": -0.001}, "isotropic_a_MHz": {"HSE06": -51.7, "DD-PBE0": -52.6, "r²SCAN": -65.2, "PBEsol": -56.3, "PBEsol on the mesh": -36.1}, "axial_b_MHz": {"HSE06": -9.45, "DD-PBE0": -9.46, "r²SCAN": -12.7, "PBEsol": -9.17, "PBEsol on the mesh": -7.13}, "principal_values_in_HSE06_MHz": [-70.6, -42.3, -42.3], "axis_of_b_in_HSE06": "0.57 0.59 0.57"}, {"nucleus": "²⁹Si", "count": 2, "place_Å": "1.75 -2.07 -0.31", "from_the_nearest_atom_with_the_most_spin_Å": 3.65, "neighbours": "3 Ge at 2.42 to 2.54 Å", "spin_on_each_atom": {"HSE06": 0.018, "DD-PBE0": 0.018, "r²SCAN": 0.015, "PBEsol": 0.019, "PBEsol on the mesh": 0.024}, "spin_in_its_sphere_in_HSE06": {"s": 0.003, "d": 0.002}, "isotropic_a_MHz": {"HSE06": -31.8, "DD-PBE0": -28.5, "r²SCAN": -34.4, "PBEsol": -24.3, "PBEsol on the mesh": -33.4}, "axial_b_MHz": {"HSE06": -1.72, "DD-PBE0": -1.45, "r²SCAN": -1.85, "PBEsol": -1.12, "PBEsol on the mesh": -1.2}, "principal_values_in_HSE06_MHz": [-35.3, -31.7, -28.6]}, {"nucleus": "²⁹Si", "count": 1, "place_Å": "4.86 0.70 4.86", "from_the_nearest_atom_with_the_most_spin_Å": 3.92, "neighbours": "4 Ge at 2.40 to 2.41 Å", "spin_on_each_atom": {"HSE06": 0.035, "DD-PBE0": 0.034, "r²SCAN": 0.034, "PBEsol": 0.032, "PBEsol on the mesh": 0.032}, "spin_in_its_sphere_in_HSE06": {"s": 0.003, "p": 0.013, "d": 0.001}, "isotropic_a_MHz": {"HSE06": -26.5, "DD-PBE0": -22.9, "r²SCAN": -28.1, "PBEsol": -20.2, "PBEsol on the mesh": -18.8}, "axial_b_MHz": {"HSE06": -4.32, "DD-PBE0": -4.14, "r²SCAN": -4.1, "PBEsol": -3.74, "PBEsol on the mesh": -3.97}, "principal_values_in_HSE06_MHz": [-35.1, -22.5, -21.8], "axis_of_b_in_HSE06": "0.53 0.67 0.53"}, {"nucleus": "²⁹Si", "count": 2, "place_Å": "4.85 3.47 2.10", "from_the_nearest_atom_with_the_most_spin_Å": 3.94, "neighbours": "4 Ge at 2.39 to 2.42 Å", "spin_on_each_atom": {"HSE06": 0.026, "DD-PBE0": 0.024, "r²SCAN": 0.025, "PBEsol": 0.019, "PBEsol on the mesh": 0.022}, "spin_in_its_sphere_in_HSE06": {"s": 0.003, "p": 0.009, "d": 0.001}, "isotropic_a_MHz": {"HSE06": -22.1, "DD-PBE0": -18.4, "r²SCAN": -23.0, "PBEsol": -14.9, "PBEsol on the mesh": -14.9}, "axial_b_MHz": {"HSE06": -3.22, "DD-PBE0": -2.86, "r²SCAN": -3.0, "PBEsol": -2.2, "PBEsol on the mesh": -2.52}, "principal_values_in_HSE06_MHz": [-28.6, -19.3, -18.6], "axis_of_b_in_HSE06": "0.60 0.55 0.58"}, {"nucleus": "²⁹Si", "count": 2, "place_Å": "-0.67 3.44 2.02", "from_the_nearest_atom_with_the_most_spin_Å": 3.92, "neighbours": "4 Ge at 2.39 to 2.43 Å", "spin_on_each_atom": {"HSE06": 0.007, "DD-PBE0": 0.011, "r²SCAN": 0.012, "PBEsol": 0.015, "PBEsol on the mesh": 0.011}, "spin_in_its_sphere_in_HSE06": {"s": 0.001, "p": 0.002}, "isotropic_a_MHz": {"HSE06": -10.9, "DD-PBE0": -11.1, "r²SCAN": -14.4, "PBEsol": -11.7, "PBEsol on the mesh": -15.0}, "axial_b_MHz": {"HSE06": -0.81, "DD-PBE0": -1.35, "r²SCAN": -1.26, "PBEsol": -1.8, "PBEsol on the mesh": -1.1}, "principal_values_in_HSE06_MHz": [-12.5, -10.3, -9.79], "axis_of_b_in_HSE06": "0.46 0.85 0.26"}, {"nucleus": "⁷³Ge", "count": 2, "place_Å": "-2.00 -3.46 0.66", "from_the_nearest_atom_with_the_most_spin_Å": 5.97, "neighbours": "4 Si at 2.38 to 2.44 Å", "spin_on_each_atom": {"HSE06": 0.022, "DD-PBE0": 0.022, "r²SCAN": 0.022, "PBEsol": 0.021, "PBEsol on the mesh": 0.021}, "spin_in_its_sphere_in_HSE06": {"s": 0.003, "p": 0.012}, "isotropic_a_MHz": {"HSE06": -9.87, "DD-PBE0": -8.54, "r²SCAN": -9.78, "PBEsol": -7.61, "PBEsol on the mesh": -11.6}, "axial_b_MHz": {"HSE06": -1.28, "DD-PBE0": -1.28, "r²SCAN": -1.25, "PBEsol": -1.27, "PBEsol on the mesh": -1.07}, "principal_values_in_HSE06_MHz": [-12.4, -8.63, -8.55], "axis_of_b_in_HSE06": "0.54 0.69 0.48"}, {"nucleus": "²⁹Si", "count": 1, "caution": "Some of these results are doubtful; see the notes after them.", "place_Å": "-6.25 0.70 -6.25", "from_the_nearest_atom_with_the_most_spin_Å": 11.8, "neighbours": "4 Ge at 2.40 Å", "spin_on_each_atom": {"HSE06": 0.007, "DD-PBE0": 0.008, "r²SCAN": 0.01, "PBEsol": 0.009, "PBEsol on the mesh": 0.009}, "spin_in_its_sphere_in_HSE06": {"s": 0.001, "p": 0.002}, "isotropic_a_MHz": {"HSE06": -9.82, "DD-PBE0": -11.0, "r²SCAN": -12.4, "PBEsol": -12.6, "PBEsol on the mesh": -6.0}, "axial_b_MHz": {"HSE06": -0.78, "DD-PBE0": -0.82, "r²SCAN": -1.12, "PBEsol": -0.81, "PBEsol on the mesh": -0.72}, "principal_values_in_HSE06_MHz": [-11.4, -9.36, -8.72], "axis_of_b_in_HSE06": "-0.41 0.82 -0.41", "notes_on_the_results": {"caution": ["Between the one k-point and the mesh, PBEsol differs by over a third in this shell's largest hyperfine coupling, so every method is rough there."]}}], "agreement_between_methods": {"about": "Each is against HSE06. The overlap is 1 − Σ|s − s′|/Σ(|s| + |s′|) over all atoms, and is 1 where their spins are the same. The counts and the mean are over the shells above that have a principal value of 5 MHz or more in HSE06, and the mean is of the changes' sizes, in the principal value whose axis lies nearest to that of HSE06's largest.", "DD-PBE0": {"overlap_of_the_atoms'_spins": 0.92, "shells_with_the_same_sign_of_a": "8 of 8", "same_strongest_shell": true, "mean_change_in_the_largest_principal_value_percent": 11}, "r²SCAN": {"overlap_of_the_atoms'_spins": 0.9, "shells_with_the_same_sign_of_a": "8 of 8", "same_strongest_shell": true, "mean_change_in_the_largest_principal_value_percent": 14}, "PBEsol": {"overlap_of_the_atoms'_spins": 0.8, "shells_with_the_same_sign_of_a": "8 of 8", "same_strongest_shell": true, "mean_change_in_the_largest_principal_value_percent": 23}}, "host_crystal": {"space_group": "F-43m", "primitive_cell_Å": ["2.7734 -2.7734 0.0000", "-2.7734 0.0000 -2.7734", "2.7734 2.7734 0.0000"], "supercell_matrix": [[3, 6, 3], [3, 0, 3], [3, 0, -3]], "nearest_image_Å": 16.6}, "run_times": ["a rough start in PBEsol or PBEsol+U, an HSE06 relaxation, and the couplings in HSE06 and then in the three other methods, and in PBEsol on a mesh, in VASP (214 atoms): 6,815 s on 32 vCPUs (Intel Xeon)."]}